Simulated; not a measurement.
{"material": "P4₂/mnm TaO₂(110) on P6/mmm MgB₂(10-11)", "family": "joints between two conductors", "design": {"substrate": "MgB2", "film": "TaO2", "fit": 1}, "method": "One abrupt interface between two stoichiometric slabs in vacuum, at 0 K, with the film strained to the substrate. Indices are on the axes of each space group's standard setting. Each crystal was relaxed beforehand in r²SCAN+rVV10 in VASP. The learned potential PET-MAD ranked its faces and endings, and with D3 chose the arrangement, and but for magnetic metals and some other magnets set the film's thinning and inner displacements and each slab's far face, which DFT holds as they are. r²SCAN+rVV10 in our DFT code (PAW, 480 eV, dipole correction) relaxed up to 6 Å on each side of the interface, and the same atoms of each slab alone, for up to three pairs of endings. The values are those of the pair with the highest work of separation less the cost of its two cuts, which is the potential's less what the bare slabs gain in DFT.", "check_against_measurements": {"summary": "The works were compared with published values for 30 pairs. The 6 pairs of solid elements, whose values rest on estimated surface energies, were 0.27 J/m² off (root mean square), but the 24 of a metal on a carbide, nitride or boride, mostly measured as liquid drops and then raised by 28% (the median by which the solid metals' calculated surface energies exceed their liquids' measured surface tensions), were 1.3 J/m² too high on average, and their differences hardly beat predicting none (1.15 against 1.26 J/m²). The work functions of 41 faces, nearly all of elements, were 0.31 eV off, and 0.11 eV too low on average. Works between other compounds, and the distance, are unchecked. About a fifth of the library was added after this comparison: most of its magnets, ordered alloys and semimetals, every crystal of over 24 atoms, and those with Pr, Nd or a noble gas.", "properties": {"work of separation": {"bar": "missed, with an error in a change of 1.18 J/m², against a bar of 0.45 and 1.44 for predicting no change", "least_change_taken_as_resolved": "1.45 J/m²"}, "contact potential": {"bar": "missed, with an error in a change of 0.41 eV, against a bar of 0.30 and 0.82 for predicting no change", "least_change_taken_as_resolved": "0.45 eV"}}}, "warnings": ["Nothing tests how far the two crystals would react in time, or whether this interface could be grown. Other faces, endings or oxygen contents can give very different values."], "substrate": {"formula": "MgB2", "space_group": "P6/mmm", "lattice_lengths_A": [3.068, 3.068, 3.491], "face": "(10-11)", "cells_in_the_ending": 1, "outer_planes_before_relaxing": "B, Mg at 0.4 Å, B at 0.7 Å, B at 2.1 Å", "on_the_relaxed_bare_face": "each element's outermost atom lies at a depth of 0.0 Å for B and 0.2 Å for Mg", "bare_work_function_eV": 3.59}, "film": {"formula": "TaO2", "space_group": "P4_2/mnm", "lattice_lengths_A": [4.948, 4.948, 2.853], "face": "(110)", "cells_in_the_ending": 1, "outer_planes_before_relaxing": "O, Ta₂O₂ at 1.5 Å", "on_the_relaxed_bare_face": "each element's outermost atom lies at a depth of 0.0 Å for O and 1.1 Å for Ta", "note": "The lattice lengths are the unstrained crystal's, and the bare levels the strained film's.", "bare_work_function_eV": 3.49}, "fit": "4 cells of TaO₂(110) on 6 of MgB₂(10-11), with [1-1-2] along [1-543], in 80.7 Å² and 204 atoms; the film is strained by +3.4% and −2.2% in the plane and −0.5% along its normal", "values": {"work_of_separation_J_per_m2": 1.89, "shortest_distance_across_A": 1.48, "contact_potential_eV": -0.1}, "standard_errors": {}, "definitions": {"work_of_separation_J_per_m2": "The energy to part the interface into two relaxed slabs, with the film still strained.", "shortest_distance_across_A": "The shortest distance between an atom of the substrate and one of the film.", "contact_potential_eV": "The film's work function less the substrate's, on the bare faces that join."}, "search": ["the learned potential PET-MAD, with D3's dispersion, relaxed 32 placings, and has a work of separation of 2.04 J/m² for this one", "MgB₂ ends, before relaxing and in one cell of its face, in B, Mg at 0.4 Å, B at 0.7 Å, B at 2.1 Å", "TaO₂ ends, before relaxing and in one cell of its face, in O, Ta₂O₂ at 1.5 Å"], "other_endings": [], "bonding": "shortest distance across 1.48 Å (O–B, the film's atom first); contacts within 1.17 times their covalent radii and 0.7 Å of both atoms' shortest: O–B 3.7 per nm² at 1.48–1.54 Å, O–Mg 5.0 per nm² at 2.03–2.16 Å, Ta–B 3.7 per nm² at 2.15–2.56 Å, Ta–Mg 3.7 per nm² at 3.03–3.09 Å", "structure": {"cell_A": [[-7.669, 4.387, 0.0], [-3.068, -8.774, 0.0], [0.0, 0.0, 38.4]], "symbols": "B Mg B B Mg B B Mg B B Mg B B Mg B B Mg B B Mg B B Mg B B Mg B B Mg B B Mg B B Mg B B Mg B B Mg B B Mg B B Mg B B Mg B B Mg B B Mg B B Mg B B Mg B B Mg B B Mg B B Mg B B Mg B B Mg B B Mg B B Mg B B Mg B B Mg B B Mg B B Mg B B Mg B B Mg B B Mg B B Mg B O Ta Ta O O O O Ta Ta O O O O Ta Ta O O O O Ta Ta O O O O Ta Ta O O O O Ta Ta O O O O Ta Ta O O O O Ta Ta O O O O Ta Ta O O O O Ta Ta O O O O Ta Ta O O O O Ta Ta O O O O Ta Ta O O O O Ta Ta O O O O Ta Ta O O O O Ta Ta O O O", "substrate_atoms": 108, "positions_from_the_learned_potential_A": [[-7.67, -1.58, 6.58], [-6.14, -3.57, 6.71], [-6.13, -1.13, 6.92], [-6.13, -0.05, 8.49], [-7.67, -2.03, 8.93], [-6.14, -3.97, 9.17], [-6.13, -2.91, 10.6], [-6.14, -0.43, 10.97], [-7.67, -2.36, 11.3], [-7.67, -1.29, 12.71], [-6.13, -3.21, 13.05], [-6.14, -0.76, 13.39], [-7.67, -4.04, 14.8], [-7.67, -1.6, 15.14], [-6.12, -3.51, 15.51], [-6.09, -2.38, 16.89], [-7.67, -4.26, 17.18], [-7.67, -1.91, 17.53], [-4.6, -1.58, 6.58], [-3.07, -3.57, 6.71], [-3.07, -1.13, 6.92], [-3.07, -0.05, 8.49], [-4.6, -2.03, 8.93], [-3.07, -3.97, 9.17], [-3.07, -2.91, 10.6], [-3.07, -0.43, 10.97], [-4.6, -2.36, 11.3], [-4.6, -1.29, 12.71], [-3.07, -3.22, 13.06], [-3.06, -0.75, 13.38], [-4.59, -4.07, 14.82], [-4.59, -1.59, 15.11], [-3.05, -3.51, 15.53], [-3.08, -2.37, 16.88], [-4.54, -4.28, 17.24], [-4.61, -1.8, 17.55], [-6.13, 2.81, 6.58], [-4.61, 0.82, 6.71], [-7.67, -5.52, 6.92], [-7.67, -4.44, 8.49], [-6.14, 2.36, 8.93], [-4.6, 0.42, 9.17], [-4.6, 1.48, 10.6], [-7.67, -4.82, 10.97], [-6.14, 2.02, 11.3], [-6.14, 3.1, 12.71], [-4.61, 1.17, 13.03], [-7.67, -5.12, 13.39], [-6.13, 0.32, 14.77], [-6.13, 2.78, 15.06], [-4.61, 0.85, 15.43], [-4.58, 1.88, 16.8], [-6.17, 0.01, 17.26], [-6.09, 2.35, 17.42], [-1.53, -1.58, 6.58], [-7.67, 0.82, 6.71], [-7.67, 3.26, 6.92], [-7.67, 4.34, 8.49], [-1.54, -2.03, 8.93], [-7.67, 0.42, 9.17], [-7.67, 1.48, 10.6], [-7.67, 3.95, 10.97], [-1.53, -2.36, 11.3], [-1.53, -1.29, 12.71], [-7.68, 1.16, 13.04], [-7.67, 3.65, 13.39], [-1.53, -4.07, 14.82], [-1.54, -1.6, 15.1], [-7.67, 0.85, 15.47], [-7.63, 1.97, 16.81], [-1.57, -4.47, 17.35], [-1.5, -2.11, 17.59], [-6.13, -5.97, 6.58], [-1.54, 0.82, 6.71], [-4.6, -5.52, 6.92], [-4.6, -4.44, 8.49], [-6.14, -6.42, 8.93], [-1.53, 0.42, 9.17], [-4.6, -7.29, 10.6], [-4.6, -4.82, 10.97], [-6.14, -6.75, 11.3], [-6.14, -5.68, 12.71], [-4.6, -7.6, 13.05], [-4.59, -5.14, 13.41], [-3.06, 0.33, 14.76], [-6.13, -5.99, 15.08], [-1.55, 0.85, 15.49], [-4.63, -6.88, 16.99], [-3.13, -0.02, 17.16], [-6.18, -6.38, 17.48], [-3.07, -5.97, 6.58], [-9.21, -3.57, 6.71], [-9.2, -1.13, 6.92], [-9.2, -0.05, 8.49], [-3.07, -6.42, 8.93], [-9.2, -3.97, 9.17], [-9.2, -2.91, 10.6], [-9.2, -0.43, 10.97], [-3.07, -6.75, 11.3], [-3.07, -5.68, 12.71], [-9.2, -3.21, 13.05], [-9.21, -0.75, 13.42], [-3.07, -8.45, 14.81], [-3.08, -6.01, 15.17], [-9.21, -3.54, 15.5], [-9.23, -2.48, 16.99], [-0.03, -0.07, 17.21], [-3.09, -6.54, 17.65], [-2.61, -7.2, 31.82], [-3.75, -3.92, 30.27], [-8.93, -2.28, 30.59], [-1.92, -4.68, 30.7], [-2.9, -2.07, 30.72], [-2.6, -7.21, 29.11], [-3.76, -3.91, 28.42], [-2.61, -7.2, 26.99], [-2.42, -3.37, 26.9], [-3.03, -1.46, 27.03], [-9.48, -0.88, 27.03], [-3.76, -3.91, 25.48], [-2.61, -7.21, 24.96], [-3.62, -3.85, 23.48], [-9.1, -2.32, 23.43], [-1.82, -4.79, 23.64], [-2.97, -1.94, 23.6], [-2.66, -7.11, 21.94], [-3.98, -4.08, 21.58], [-2.73, -7.18, 19.81], [-2.41, -3.44, 20.51], [-2.97, -1.58, 20.38], [-9.29, -0.95, 20.13], [-3.72, -4.04, 19.08], [-7.59, -1.72, 31.82], [-1.06, -2.82, 30.27], [-6.24, -1.18, 30.59], [-6.9, 0.8, 30.7], [-7.88, 3.42, 30.72], [-7.59, -1.73, 29.11], [-1.08, -2.81, 28.42], [-7.59, -1.72, 26.99], [-7.4, 2.12, 26.9], [-0.34, -0.36, 27.03], [-6.79, 0.21, 27.03], [-1.08, -2.82, 25.48], [-7.59, -1.72, 24.96], [-1.12, -2.86, 23.37], [-6.22, -1.21, 23.47], [-6.87, 0.76, 23.54], [-7.95, 3.49, 23.46], [-7.59, -1.71, 22.26], [-8.37, 1.53, 21.38], [-7.55, -1.78, 19.65], [-7.19, 2.17, 19.82], [-0.3, -0.37, 19.9], [-6.57, 0.06, 19.74], [-1.27, -2.91, 18.88], [-4.91, -0.62, 31.82], [-6.05, 2.66, 30.27], [-3.56, -0.09, 30.59], [-4.22, 1.9, 30.7], [-8.27, -4.26, 30.72], [-4.9, -0.63, 29.11], [-6.06, 2.67, 28.42], [-4.91, -0.62, 26.99], [-7.78, -5.56, 26.9], [-8.39, -3.66, 27.03], [-4.11, 1.31, 27.03], [-6.06, 2.67, 25.48], [-4.91, -0.63, 24.96], [-6.01, 2.7, 23.44], [-3.41, -0.03, 23.45], [-4.22, 1.76, 23.51], [-8.33, -4.12, 23.53], [-4.92, -0.65, 22.17], [-6.08, 2.69, 21.45], [-4.64, -0.67, 19.82], [-7.77, -5.57, 20.01], [-8.45, -3.53, 20.05], [-4.13, 1.31, 20.05], [-9.1, -5.32, 18.41], [-2.22, 0.48, 31.82], [-6.43, -5.01, 30.27], [-3.94, -7.76, 30.59], [-4.6, -5.78, 30.7], [-5.58, -3.16, 30.72], [-2.22, 0.47, 29.11], [-6.45, -5.01, 28.42], [-2.22, 0.47, 26.99], [-5.1, -4.46, 26.9], [-5.71, -2.56, 27.03], [-4.49, -6.37, 27.03], [-6.44, -5.01, 25.48], [-2.23, 0.47, 24.96], [-6.57, -5.08, 23.53], [-3.99, -7.72, 23.43], [-4.61, -5.81, 23.53], [-5.6, -3.15, 23.55], [-2.22, 0.44, 21.92], [-6.57, -5.01, 21.59], [-2.18, 0.47, 19.92], [-5.28, -4.52, 20.14], [-5.76, -2.49, 20.12], [-4.59, -6.37, 20.17], [-6.32, -5.17, 18.44]], "relaxed_positions_A": [[-7.67, -1.58, 6.58], [-6.14, -3.57, 6.71], [-6.13, -1.13, 6.92], [-6.13, -0.05, 8.49], [-7.67, -2.03, 8.93], [-6.14, -3.97, 9.17], [-6.13, -2.91, 10.6], [-6.14, -0.43, 10.97], [-7.67, -2.36, 11.3], [-7.67, -1.29, 12.71], [-6.13, -3.22, 13.08], [-6.15, -0.75, 13.44], [-7.66, -4.06, 14.84], [-7.67, -1.6, 15.19], [-6.12, -3.53, 15.58], [-6.1, -2.4, 16.97], [-7.67, -4.29, 17.23], [-7.67, -1.95, 17.63], [-4.6, -1.58, 6.58], [-3.07, -3.57, 6.71], [-3.07, -1.13, 6.92], [-3.07, -0.05, 8.49], [-4.6, -2.03, 8.93], [-3.07, -3.97, 9.17], [-3.07, -2.91, 10.6], [-3.07, -0.43, 10.97], [-4.6, -2.36, 11.3], [-4.6, -1.29, 12.71], [-3.07, -3.22, 13.08], [-3.06, -0.74, 13.42], [-4.59, -4.09, 14.88], [-4.6, -1.6, 15.17], [-3.04, -3.53, 15.59], [-3.08, -2.38, 16.97], [-4.56, -4.28, 17.33], [-4.61, -1.8, 17.63], [-6.13, 2.81, 6.58], [-4.61, 0.82, 6.71], [-7.67, -5.52, 6.92], [-7.67, -4.44, 8.49], [-6.14, 2.36, 8.93], [-4.6, 0.42, 9.17], [-4.6, 1.48, 10.6], [-7.67, -4.82, 10.97], [-6.14, 2.02, 11.3], [-6.14, 3.1, 12.71], [-4.6, 1.17, 13.06], [-7.66, -5.13, 13.43], [-6.13, 0.29, 14.82], [-6.12, 2.77, 15.12], [-4.6, 0.84, 15.51], [-4.58, 1.9, 16.87], [-6.18, -0.0, 17.34], [-6.08, 2.35, 17.51], [-1.53, -1.58, 6.58], [-7.67, 0.82, 6.71], [-7.67, 3.26, 6.92], [-7.67, 4.34, 8.49], [-1.54, -2.03, 8.93], [-7.67, 0.42, 9.17], [-7.67, 1.48, 10.6], [-7.67, 3.95, 10.97], [-1.53, -2.36, 11.3], [-1.53, -1.29, 12.71], [-7.68, 1.17, 13.06], [-7.68, 3.65, 13.43], [-1.54, -4.1, 14.86], [-1.54, -1.62, 15.15], [-7.68, 0.85, 15.53], [-7.63, 1.94, 16.87], [-1.61, -4.55, 17.54], [-1.49, -2.23, 17.65], [-6.13, -5.97, 6.58], [-1.54, 0.82, 6.71], [-4.6, -5.52, 6.92], [-4.6, -4.44, 8.49], [-6.14, -6.42, 8.93], [-1.53, 0.42, 9.17], [-4.6, -7.29, 10.6], [-4.6, -4.82, 10.97], [-6.14, -6.75, 11.3], [-6.14, -5.68, 12.71], [-4.6, -7.6, 13.08], [-4.59, -5.14, 13.46], [-3.06, 0.31, 14.82], [-6.13, -6.0, 15.14], [-1.55, 0.79, 15.58], [-4.61, -6.94, 17.14], [-3.15, -0.02, 17.28], [-6.17, -6.38, 17.56], [-3.07, -5.97, 6.58], [-9.21, -3.57, 6.71], [-9.2, -1.13, 6.92], [-9.2, -0.05, 8.49], [-3.07, -6.42, 8.93], [-9.2, -3.97, 9.17], [-9.2, -2.91, 10.6], [-9.2, -0.43, 10.97], [-3.07, -6.75, 11.3], [-3.07, -5.68, 12.71], [-9.2, -3.21, 13.08], [-9.21, -0.75, 13.46], [-3.07, -8.47, 14.86], [-3.06, -6.01, 15.24], [-9.21, -3.55, 15.54], [-9.21, -2.48, 17.01], [0.01, -0.08, 17.27], [-3.05, -6.56, 17.73], [-2.58, -7.2, 31.93], [-3.73, -3.92, 30.38], [-8.91, -2.28, 30.7], [-1.9, -4.68, 30.82], [-2.88, -2.07, 30.84], [-2.58, -7.21, 29.22], [-3.74, -3.91, 28.53], [-2.59, -7.21, 27.1], [-2.4, -3.37, 27.01], [-3.01, -1.46, 27.14], [-9.46, -0.88, 27.15], [-3.74, -3.91, 25.59], [-2.59, -7.21, 25.07], [-3.59, -3.86, 23.57], [-9.09, -2.33, 23.54], [-1.76, -4.81, 23.72], [-3.0, -1.92, 23.7], [-2.64, -7.13, 22.05], [-4.0, -4.08, 21.66], [-2.8, -7.17, 19.87], [-2.41, -3.45, 20.64], [-2.95, -1.6, 20.52], [-9.3, -0.94, 20.17], [-3.71, -4.05, 19.16], [-7.57, -1.72, 31.93], [-1.04, -2.82, 30.38], [-6.22, -1.19, 30.7], [-6.88, 0.8, 30.82], [-7.86, 3.42, 30.84], [-7.57, -1.73, 29.22], [-1.06, -2.81, 28.53], [-7.57, -1.72, 27.1], [-7.38, 2.12, 27.01], [-0.32, -0.37, 27.14], [-6.77, 0.21, 27.15], [-1.06, -2.82, 25.59], [-7.57, -1.72, 25.07], [-1.14, -2.88, 23.46], [-6.24, -1.19, 23.57], [-6.85, 0.77, 23.66], [-7.95, 3.47, 23.57], [-7.57, -1.72, 22.33], [-8.35, 1.49, 21.47], [-7.54, -1.77, 19.77], [-7.16, 2.18, 19.95], [-0.37, -0.38, 19.9], [-6.55, 0.06, 19.81], [-1.26, -2.86, 18.98], [-4.89, -0.62, 31.93], [-6.03, 2.66, 30.38], [-3.54, -0.09, 30.7], [-4.2, 1.9, 30.82], [-8.25, -4.26, 30.84], [-4.88, -0.63, 29.22], [-6.04, 2.67, 28.53], [-4.89, -0.63, 27.1], [-7.76, -5.56, 27.01], [-8.37, -3.66, 27.14], [-4.09, 1.31, 27.15], [-6.04, 2.67, 25.59], [-4.89, -0.63, 25.07], [-6.01, 2.72, 23.56], [-3.42, -0.04, 23.61], [-4.24, 1.76, 23.65], [-8.27, -4.11, 23.68], [-4.9, -0.63, 22.29], [-6.07, 2.71, 21.55], [-4.6, -0.66, 19.92], [-7.81, -5.54, 20.06], [-8.5, -3.5, 20.15], [-4.11, 1.33, 20.13], [-9.16, -5.27, 18.45], [-2.2, 0.47, 31.93], [-6.41, -5.01, 30.38], [-3.92, -7.77, 30.7], [-4.58, -5.78, 30.82], [-5.56, -3.17, 30.84], [-2.2, 0.46, 29.22], [-6.43, -5.01, 28.53], [-2.2, 0.47, 27.1], [-5.08, -4.46, 27.01], [-5.69, -2.56, 27.14], [-4.47, -6.37, 27.15], [-6.42, -5.01, 25.59], [-2.21, 0.47, 25.07], [-6.49, -5.07, 23.61], [-3.94, -7.74, 23.56], [-4.57, -5.83, 23.64], [-5.58, -3.12, 23.66], [-2.23, 0.44, 22.09], [-6.59, -5.02, 21.67], [-2.21, 0.47, 20.12], [-5.3, -4.49, 20.22], [-5.74, -2.49, 20.24], [-4.6, -6.34, 20.29], [-6.3, -5.19, 18.51]], "largest_force_eV_per_A": 0.077}, "run_times": ["structure search with the learned potential PET-MAD and D3 (204 atoms): 531 s on 16 vCPUs (AMD EPYC).", "r²SCAN+rVV10 relaxation of a slab in our DFT code, 3 runs (96 to 204 atoms): 94 to 394 s each on 16 vCPUs (AMD EPYC, Intel Xeon).", "r²SCAN+rVV10 single point of a slab in our DFT code, 3 runs (96 to 204 atoms): 51 to 306 s each on 16 vCPUs (AMD EPYC, Intel Xeon)."]}